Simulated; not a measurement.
{"formula": "MnSO4", "space_group": "Pmn2_1", "property": "effective masses", "method": {"name": "r²SCAN+U without spin–orbit coupling or phonons, as the bare bands' conductivity masses, averaged over each edge's carriers at 300 K", "program": "The DFT code and BoltzTraP2 26.3.1"}, "notes": ["A carrier's mass is the harmonic mean over directions.", "The distance to the next band is the least at one k-point, among the states within 0.1 eV of the edge.", "The moments are held in their order, which a real crystal may have lost at 300 K. Another order, even of nearly the same energy, can halve or double a heavy mass.", "These masses can depend strongly on the U, and with the same U two codes differed by a quarter in one of our tests. Real carriers in such a crystal may hop as small polarons, which are left out.", "The remaining notes are on the crystal's structure and ground state.", "In our tests on oxides of divalent Mn or Ni, the gap in r²SCAN with a U was mostly too narrow, by up to 1.8 eV.", "r²SCAN+U can choose the wrong magnetic order, or give one to a crystal that really has none."], "caution": "Some of these results are doubtful; see the notes after them.", "structure": {"cell": {"a": 6.218, "b": 4.739, "c": 4.711}, "sites": [["Mn", "2a", 0, 0.099, 0], ["S", "2a", 0, 0.6669, 0.4481], ["O", "2a", 0, 0.3694, 0.3668], ["O", "2a", 0, 0.6967, 0.7582], ["O", "4b", 0.1899, 0.8155, 0.3218]], "relaxed_in": "r²SCAN+U (U = 1.7 eV on Mn)", "starting_structure": "a calculated one from the Open Quantum Materials Database"}, "values": {"electron_mass_mₑ": 0.56, "electron_masses_by_direction_mₑ": {"along a": 0.54, "along c": 0.54, "along b": 0.59}, "electron_density_of_states_mass_mₑ": 0.54, "effective_density_of_conduction_states_at_300_K_per_cm3": 1e+19, "distance_to_the_next_conduction_band_of_its_spin_eV": 0.34, "hole_mass_mₑ": 6.7, "hole_masses_by_direction_mₑ": {"along a": 3.1, "along b": 15, "along c": 18}, "hole_density_of_states_mass_mₑ": 12, "effective_density_of_valence_states_at_300_K_per_cm3": 1e+21, "distance_to_the_next_valence_band_of_its_spin_eV": 0.0}, "ground_state": {"method": "r²SCAN+U", "program": "dft", "energy_above_hull_meV_per_atom": 11, "magnetic_order": "antiferromagnetic"}, "notes_on_the_results": {"notes": ["The magnetic cell is twice as large as the crystal's primitive cell. That folds the bands, so the next band can be the same one, brought from another wavevector.", "The remaining notes are on the crystal's structure and ground state.", "The crystal lies 11 meV per atom above another structure of this formula, a measured one (COD 1538523) in space group Cmcm."], "on_the_method": {"known_error": "We have no test on magnets or on bands as narrow as its holes', whose masses depend strongly on the functional and the U, and whose real carriers often hop as small polarons."}}, "run_times": {"this_property": ["r²SCAN+U single point with band energies, 7 runs (24 atoms, 140 k-points, spin-polarised): from 16 s (bands at 1 k-point) to 78 s (bands at 320 k-points) on 16 vCPUs (AMD EPYC), summing to 5.8 min.", "BoltzTraP2, band interpolation and Boltzmann transport (24 atoms, 16 bands, 535 irreducible k-points): 19 s on 4 vCPUs (AMD EPYC).", "Together these used 95 vCPU-minutes."]}}